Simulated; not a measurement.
{"material": "amorphous SiO₂/largely crystalline HfO₂ with an oxide layer of 75% In and 25% Ti", "family": "dipole layers between amorphous silica and largely crystalline hafnia", "design": {"dopant": "In", "codopant": "Ti", "share": 25}, "added_cations_1e14_per_cm2": {"In": 5.44, "Ti": 1.81}, "method": "Learned potentials made this structure. NEP89 quenched the two films, and PET-MAD relaxed them, and then, with every mass set to 25 u, melted the middle of the stack at 5000 K, held it at 3200 K for 4.5 ps, cooled it to 1400 K in 9 ps and then to 100 K, and relaxed it. r²SCAN at 500 eV (PAW, Γ point, dipole correction) then relaxed it for up to 12 steps, towards 0.12 eV/Å. Atoms tagged 0 stayed where the potentials put them, and those tagged 2 moved as one body. The undoped stacks' and crystalline oxides' values were calculated beforehand in the DFT code, with the same PAW files. A threshold shift is the vacuum step of a blank, which is the same stack with a layer of HfO₂, less this stack's.", "check_against_measurements": "This method missed its check: for six elements, differences between mean shifts were 0.32 V off, where 0.25 was allowed and predicting no change gives 0.44. That supports a large change's direction, and not its size. The other quantities are unchecked. No measured shift was compared for In. Measured with Ti alone, in other stacks: about +0.25 V for 1 nm of its oxide (Maeng et al., Applied Physics Letters 96, 082905, 2010).", "limits": "There is no silicon channel, gate metal or fixed charge, and the layer was put at the interface by hand. The potentials have no explicit long-range electrostatics. PET-MAD's energies favour large dipoles more than r²SCAN's do, so it probably exaggerates differences between layers. The slab's free faces can set its gap. The melt's height is fixed by an assumed volume for each oxide, which the added thickness mostly repeats.", "note": "This is one small glass. Its step scatters from glass to glass by 0.6 to 1.2 V, depending on the layer, so only the mean of many is a prediction. A state's shares are as the DFT code divides it among the atoms, and another division would give other shares.", "zero_of_the_shifts": "The blank only adds HfO₂ to HfO₂, which should shift nothing, yet its vacuum step lies 0.26 ± 0.05 V from that of the stack with no layer, for an unknown cause. So the zero of these shifts is unsure by about that much, and those from the blank were mostly more negative than the measured ones. This layer's mean shift is negative from the blank and positive from the stack with no layer, so the calculation doesn't show which way it moves a threshold.", "threshold_shift_of_all_cells_V": {"mean": -0.043, "standard_error": 0.065, "cells": 127, "mean_from_the_stack_with_no_layer": 0.22}, "r2SCAN": {"vacuum_step_hafnia_less_silica_eV": -1.814, "slab_gap_eV": 2.599, "highest_filled_state_shares": {"Si": 0.01, "O": 0.93, "Hf": 0.02, "Ti": 0.0, "In": 0.03}, "lowest_empty_state_shares": {"Si": 0.02, "O": 0.5, "Hf": 0.04, "Ti": 0.04, "In": 0.4}, "threshold_shift_V": -0.018, "largest_force_left_eV_per_angstrom": 0.111, "dopants": {"In": {"effective_coordination_number": 4.71, "oxygen_bond_angstrom": 2.141, "share_of_its_oxygens_on_Si": 0.32, "share_of_its_oxygens_on_Hf": 0.68}, "Ti": {"effective_coordination_number": 5.25, "oxygen_bond_angstrom": 1.938, "share_of_its_oxygens_on_Si": 0.0, "share_of_its_oxygens_on_Hf": 1.0}}, "Si_O_Si_bridges": 44, "oxygens_on_one_Si": 8, "O_O_bonds": 0}, "structure_from_the_learned_potentials": {"cell_angstrom": [10.5, 10.5, 29.0], "elements": "Si O O O O Si O Si O O O O O O O O Si O O O O Si Si O Si Si Si Si O O O O O O O O O Si O O O Si Si O O O Si O Si Si Si Si O O Si O O O O O O O Si Si O O Si Si O Si O O Hf O O O Hf O O Hf O Hf Hf Hf O O O Hf Hf Hf O O O O O O O O O O O Hf O Hf Hf O O O Hf Hf O Hf O Hf O O O O O Hf Hf O O O O O Hf O O O O Hf Hf O Hf O O O O O O O Hf Hf O Ti O O O O O O O In In O O Ti In O In In O O In", "tags": "111110011001101000000000011101110111111111001001100110110110101100000001212111111121211212121212122122221121111111212222212221112212211122221222111111111111111111111", "positions_angstrom": [[1.474, 9.63, 11.366], [5.844, 4.014, 11.157], [6.172, 1.009, 15.095], [1.665, 8.117, 10.878], [4.169, 0.026, 10.42], [8.188, 0.898, 6.8], [1.486, 5.811, 5.151], [4.268, 10.072, 11.984], [7.975, 9.689, 12.843], [5.612, 6.841, 7.147], [10.018, 4.666, 8.41], [8.191, 3.281, 9.974], [8.052, 5.258, 11.647], [2.063, 1.444, 7.771], [8.771, 8.981, 10.344], [3.98, 1.221, 5.822], [5.26, 0.381, 6.393], [0.76, 6.857, 7.466], [5.217, 0.581, 7.993], [10.128, 4.132, 5.904], [8.543, 2.496, 7.126], [6.962, 6.324, 7.946], [1.515, 7.2, 6.06], [6.756, 0.891, 5.988], [4.861, 9.972, 9.102], [1.399, 6.552, 11.178], [9.316, 2.212, 10.502], [5.347, 1.808, 13.932], [9.312, 0.175, 5.826], [5.169, 5.765, 13.191], [8.406, 6.881, 13.58], [2.424, 5.982, 12.26], [3.102, 7.544, 6.274], [0.026, 9.952, 12.058], [3.742, 3.53, 12.679], [2.671, 10.054, 12.393], [6.271, 9.394, 9.672], [10.321, 3.159, 13.436], [1.574, 10.494, 10.001], [10.35, 1.735, 9.317], [6.711, 5.492, 9.315], [5.221, 4.256, 12.621], [1.259, 4.335, 5.864], [4.125, 8.691, 8.408], [1.519, 5.736, 9.763], [7.865, 5.227, 7.08], [2.407, 1.551, 6.14], [10.336, 6.495, 11.644], [9.207, 5.883, 12.59], [0.943, 5.465, 8.287], [9.067, 4.085, 7.159], [7.742, 9.146, 9.099], [6.063, 3.21, 13.613], [0.387, 9.993, 7.69], [8.954, 9.985, 11.605], [9.471, 2.64, 14.754], [1.448, 0.438, 5.445], [8.5, 0.931, 11.026], [0.075, 6.065, 16.297], [7.754, 7.709, 8.379], [10.014, 2.765, 11.89], [8.077, 10.421, 8.145], [7.234, 4.504, 10.482], [2.861, 3.275, 14.022], [0.643, 8.482, 5.507], [5.111, 9.277, 6.068], [0.287, 9.986, 6.067], [4.492, 8.036, 6.952], [2.027, 2.975, 5.407], [0.948, 0.635, 8.691], [1.867, 4.512, 7.367], [9.977, 4.77, 13.553], [8.365, 9.697, 22.311], [8.595, 4.172, 18.174], [4.484, 9.69, 23.797], [5.822, 1.353, 17.953], [9.921, 0.884, 19.695], [5.769, 9.626, 19.725], [3.344, 1.16, 18.165], [1.62, 5.881, 17.621], [9.713, 9.39, 15.602], [4.776, 7.736, 19.772], [0.53, 0.935, 23.408], [2.099, 9.795, 18.544], [7.25, 0.948, 22.028], [8.65, 6.116, 20.037], [8.442, 0.979, 18.203], [5.782, 0.943, 23.421], [7.279, 5.957, 18.312], [3.122, 6.181, 22.317], [3.267, 9.927, 20.212], [1.675, 9.683, 23.835], [5.973, 6.108, 19.963], [4.484, 6.184, 23.798], [3.447, 6.172, 20.203], [1.677, 6.18, 23.835], [7.84, 5.69, 16.302], [6.93, 6.196, 23.849], [1.68, 2.682, 23.834], [0.836, 8.234, 17.806], [4.534, 4.44, 21.833], [0.532, 7.934, 23.412], [4.53, 0.938, 21.836], [0.532, 4.433, 23.411], [3.092, 6.463, 14.111], [5.876, 2.643, 20.173], [4.487, 2.692, 23.79], [6.025, 4.279, 18.185], [7.207, 2.662, 18.701], [9.931, 7.951, 19.545], [3.025, 4.329, 18.267], [4.707, 0.956, 19.776], [2.867, 6.801, 16.334], [9.982, 4.416, 19.686], [9.777, 0.947, 21.824], [0.6, 6.155, 19.395], [9.782, 7.942, 21.828], [4.535, 7.933, 21.839], [9.735, 9.697, 23.782], [5.781, 4.443, 23.423], [8.368, 6.196, 22.316], [4.588, 7.706, 14.837], [7.252, 7.945, 22.031], [6.93, 2.694, 23.843], [6.927, 9.694, 23.84], [0.901, 1.066, 18.245], [4.577, 4.468, 19.695], [5.656, 7.139, 17.732], [2.004, 0.933, 22.02], [9.736, 6.191, 23.79], [8.65, 2.659, 20.197], [8.366, 2.697, 22.312], [3.12, 9.684, 22.318], [8.64, 9.655, 20.119], [4.497, 0.687, 16.518], [0.591, 9.632, 19.909], [9.779, 4.445, 21.827], [2.008, 7.932, 22.027], [7.252, 4.45, 22.032], [2.004, 4.432, 22.022], [5.466, 9.575, 16.957], [9.738, 2.693, 23.784], [5.783, 7.94, 23.426], [3.12, 2.685, 22.313], [5.001, 0.835, 12.728], [1.935, 2.702, 18.719], [7.127, 8.556, 15.27], [1.594, 7.719, 14.075], [0.699, 2.756, 20.074], [2.9, 9.841, 16.382], [3.88, 2.085, 14.799], [0.64, 3.953, 17.831], [1.382, 2.728, 13.694], [7.278, 9.697, 18.316], [8.836, 7.417, 15.705], [3.441, 8.21, 18.357], [8.408, 7.889, 18.08], [4.422, 7.962, 16.655], [9.443, 4.302, 16.096], [2.776, 4.596, 14.906], [6.321, 7.698, 13.511], [1.196, 8.789, 15.679], [3.324, 2.677, 20.163], [5.026, 8.709, 12.28], [8.034, 10.336, 14.772]]}, "structure_after_r2SCAN": {"cell_angstrom": [10.5, 10.5, 29.0], "elements": "Si O O O O Si O Si O O O O O O O O Si O O O O Si Si O Si Si Si Si O O O O O O O O O Si O O O Si Si O O O Si O Si Si Si Si O O Si O O O O O O O Si Si O O Si Si O Si O O Hf O O O Hf O O Hf O Hf Hf Hf O O O Hf Hf Hf O O O O O O O O O O O Hf O Hf Hf O O O Hf Hf O Hf O Hf O O O O O Hf Hf O O O O O Hf O O O O Hf Hf O Hf O O O O O O O Hf Hf O Ti O O O O O O O In In O O Ti In O In In O O In", "tags": "111110011001101000000000011101110111111111001001100110110110101100000001212111111121211212121212122122221121111111212222212221112212211122221222111111111111111111111", "positions_angstrom": [[1.419, 9.611, 11.382], [5.768, 3.904, 11.071], [6.029, 0.977, 15.095], [1.601, 8.085, 10.933], [4.12, 0.01, 10.395], [8.188, 0.898, 6.8], [1.486, 5.811, 5.151], [4.214, 10.024, 11.942], [7.92, 9.696, 12.805], [5.612, 6.841, 7.147], [10.018, 4.666, 8.41], [8.124, 3.242, 9.878], [7.953, 5.151, 11.63], [2.063, 1.444, 7.771], [8.778, 8.984, 10.331], [3.98, 1.221, 5.822], [5.26, 0.381, 6.393], [0.76, 6.857, 7.466], [5.217, 0.581, 7.993], [10.128, 4.132, 5.904], [8.543, 2.496, 7.126], [6.962, 6.324, 7.946], [1.515, 7.2, 6.06], [6.756, 0.891, 5.988], [4.861, 9.972, 9.102], [1.296, 6.517, 11.163], [9.266, 2.198, 10.415], [5.26, 1.737, 13.886], [9.312, 0.175, 5.826], [5.019, 5.668, 13.068], [8.264, 6.823, 13.514], [2.299, 5.809, 12.182], [3.102, 7.544, 6.274], [-0.016, 9.952, 12.085], [3.624, 3.406, 12.538], [2.628, 10.056, 12.389], [6.272, 9.405, 9.682], [10.185, 3.094, 13.34], [1.522, 10.47, 10.014], [10.326, 1.728, 9.262], [6.674, 5.491, 9.306], [5.096, 4.157, 12.511], [1.259, 4.335, 5.864], [4.125, 8.691, 8.408], [1.499, 5.744, 9.75], [7.865, 5.227, 7.08], [2.407, 1.551, 6.14], [10.226, 6.427, 11.596], [9.096, 5.823, 12.547], [0.943, 5.465, 8.287], [9.067, 4.085, 7.159], [7.74, 9.147, 9.094], [5.923, 3.162, 13.566], [0.387, 9.993, 7.69], [8.922, 9.985, 11.595], [9.267, 2.517, 14.583], [1.448, 0.438, 5.445], [8.481, 0.927, 10.997], [-0.264, 5.953, 16.164], [7.754, 7.709, 8.379], [9.967, 2.807, 11.766], [8.077, 10.421, 8.145], [7.158, 4.437, 10.425], [2.733, 3.157, 13.873], [0.643, 8.482, 5.507], [5.111, 9.277, 6.068], [0.287, 9.986, 6.067], [4.492, 8.036, 6.952], [2.027, 2.975, 5.407], [0.948, 0.635, 8.691], [1.867, 4.512, 7.367], [9.846, 4.704, 13.527], [7.869, 9.536, 22.109], [8.162, 4.009, 17.969], [3.988, 9.529, 23.596], [5.345, 1.234, 17.789], [9.439, 0.726, 19.488], [5.307, 9.485, 19.525], [2.899, 0.977, 17.951], [1.247, 5.805, 17.518], [9.496, 9.299, 15.556], [4.353, 7.578, 19.601], [0.034, 0.774, 23.206], [1.651, 9.643, 18.36], [6.754, 0.787, 21.826], [8.172, 5.942, 19.841], [7.975, 0.812, 17.99], [5.286, 0.782, 23.22], [6.843, 5.801, 18.114], [2.626, 6.02, 22.115], [2.782, 9.793, 20.019], [1.179, 9.522, 23.634], [5.519, 5.938, 19.786], [3.988, 6.024, 23.597], [2.979, 6.027, 19.99], [1.181, 6.019, 23.634], [7.477, 5.584, 16.123], [6.434, 6.036, 23.648], [1.184, 2.521, 23.633], [0.484, 8.012, 17.662], [4.038, 4.279, 21.632], [0.036, 7.772, 23.211], [4.035, 0.777, 21.634], [0.036, 4.272, 23.21], [2.918, 6.316, 14.002], [5.419, 2.504, 19.981], [3.991, 2.531, 23.589], [5.58, 4.148, 17.987], [6.746, 2.517, 18.497], [9.503, 7.785, 19.383], [2.592, 4.195, 18.103], [4.243, 0.809, 19.582], [2.504, 6.683, 16.161], [9.524, 4.264, 19.497], [9.281, 0.786, 21.622], [0.14, 5.996, 19.268], [9.286, 7.781, 21.627], [4.039, 7.772, 21.637], [9.239, 9.536, 23.58], [5.285, 4.282, 23.222], [7.872, 6.035, 22.115], [4.382, 7.556, 14.749], [6.756, 7.784, 21.83], [6.434, 2.533, 23.642], [6.431, 9.533, 23.639], [0.45, 0.921, 18.078], [4.133, 4.315, 19.502], [5.287, 7.079, 17.602], [1.508, 0.772, 21.818], [9.24, 6.03, 23.588], [8.175, 2.498, 19.995], [7.87, 2.536, 22.111], [2.624, 9.523, 22.117], [8.161, 9.501, 19.921], [4.101, 0.568, 16.333], [0.115, 9.485, 19.698], [9.283, 4.284, 21.626], [1.512, 7.771, 21.825], [6.756, 4.289, 21.831], [1.508, 4.272, 21.82], [5.091, 9.466, 16.752], [9.242, 2.532, 23.582], [5.287, 7.779, 23.224], [2.624, 2.524, 22.112], [5.009, 0.748, 12.68], [1.469, 2.556, 18.531], [6.913, 8.531, 15.178], [1.421, 7.585, 13.852], [0.229, 2.61, 19.883], [2.562, 9.662, 16.189], [3.718, 1.952, 14.645], [0.22, 3.847, 17.655], [1.234, 2.629, 13.622], [6.824, 9.507, 18.087], [8.554, 7.334, 15.656], [3.019, 8.063, 18.201], [8.034, 7.73, 17.904], [4.024, 7.876, 16.516], [9.086, 4.194, 15.921], [2.693, 4.447, 14.796], [6.154, 7.574, 13.456], [0.907, 8.581, 15.462], [2.846, 2.51, 19.96], [4.925, 8.632, 12.216], [7.864, 10.316, 14.732]]}, "run_times": ["melt and quench of 2 cells with the learned potential PET-MAD, 64 runs (165 atoms): 2,012 to 5,506 s each on 4 vCPUs (AMD EPYC, Intel Xeon).", "r²SCAN relaxation, 127 runs (165 atoms): 102 to 1,129 s each on 16 vCPUs (AMD EPYC, Intel Xeon).", "HSE06 single point, 4 runs (165 atoms): 474 to 1,427 s each on 16 vCPUs (AMD EPYC, Intel Xeon)."]}